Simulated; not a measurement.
{"material": "amorphous Lu₀.₇Si₀.₃O₁.₆₅ on InGaAs₂", "family": "amorphous insulators on silicon, germanium and other cubic channels", "design": {"channel": "InGaAs2", "host": "Lu", "guest": "Si", "share": 0.3, "nitrogen": 0}, "what": "one periodic stack of amorphous Lu₀.₇Si₀.₃O₁.₆₅ and InGaAs₂(001), with two interfaces", "formula": "Ga24In24Lu38As40O101Si16", "method": "A stack is periodic, with two abrupt interfaces on InGaAs₂(001), and has no native oxide, interlayer, hydrogen or fixed charge. Both of the channel's faces end in Ga and In. The insulator has just enough extra anions to take the electrons of the faces' cut bonds. The channel is an unstrained, ordered cell of eight atoms, and not a random alloy. The insulator was melted and quenched between the faces by the learned potential PET-MAD, with every mass set to 25 u, under restraints that keep the channel whole, its back bonds free of anions, the anions apart and the film unpolarised. Then r²SCAN relaxed it for up to about eight steps at one k-point, with the channel's inner planes held, and lined up the two sides by the potentials at their atoms. The insulator's edges are medians over 6 cells of the glass alone, which PET-MAD quenched and r²SCAN relaxed. They are from PBE0 with 1/ε∞ of exact exchange, in one snapshot of PET-MAD's zero-point and 300 K vibrations. The channel's edges are HSE06's at r²SCAN's lattice, with the valence edge raised as spin–orbit coupling raises r²SCAN's. The code is our DFT code, but for the channel's lattice and spin–orbit shift and the glass's ε∞, which are VASP's.", "check_against_measurements": {"summary": "This method failed its check, against internal photoemission from one group on 12 channels and photoemission from seven groups on silicon. Between channels, a change in the insulator's conduction edge over the channel's valence edge was 0.68 eV off (root mean square), where 0.5 was allowed and predicting no change gives 0.70. A change of insulator was 0.69 eV off for electrons, against 0.64, and 0.87 for holes, against 0.92. Without silica, both were about twice as far off as predicting no change. Against internal photoemission, the conduction edges of insulators other than silica lay 0.5 eV too low on silicon, on average, and 0.5 eV too high on germanium. Barriers for holes were 0.7 eV too high on average, and Al₂O₃'s and HfO₂'s on silicon 0.9 to 2.3 eV too high. Nine of the alloy channels weren't compared, SiGe among them. The channel's gap, which the barrier for electrons subtracts, is unchecked, as are the density, the permittivity and the bonds.", "properties": {}}, "caveats": ["The potential feels no long-range field, and it sets where the ions near the interface end up, and so the interface's dipole. Melting eight pairs again in r²SCAN moved their mean barriers by up to 0.7 eV, and the standard errors leave that out.", "A stack has a gap if r²SCAN gives it over 0.3 eV at its one k-point. The others are averaged in, and the mean is unsound if they are the majority.", "By our own rule, a cell is partly crystallised if its cations' strongest Bragg peak is over half a perfect crystal's. Glassy ones have 0.15 to 0.4 of it, and some lie between.", "The hybrid's gaps of these glasses can miss those of real films by about 2 eV either way. Silica's is 9.9 eV against a measured 8.9 (Afanas'ev and Stesmans, 2000)."], "this_stack": {"electron_barrier_ev": 2.932, "hole_barrier_ev": 3.135, "r2scan_gap_at_one_k_point_ev": 1.445}, "mean_of_all_stacks": {"electron_barrier_ev": 3.124, "hole_barrier_ev": 2.944, "percent_with_a_gap": 100.0}, "partly_crystallised": false, "strongest_bragg_peak_of_the_cations": 0.208, "mean_atom_of_the_channel_faces": {"bonds_to_insulator_anions": 2.125, "bonds_to_insulator_cations": 0.062, "bonds_along_the_face": 0.0, "share_with_under_four_bonds": 0.0}, "largest_force_left_ev_angstrom": 0.031, "quench_ps": 14.1, "structure_from_learned_potential": {"lattice_angstrom": [[11.782, 0.0, 0.0], [0.0, 11.782, 0.0], [0.0, 0.0, 31.776]], "sites_fractional": [["Ga", 0.9588, 0.9623, 0.4687], ["In", 0.2654, 0.2626, 0.4714], ["Ga", 0.019, 0.5287, 0.4529], ["In", 0.2191, 0.7416, 0.4567], ["Ga", 0.5065, 0.0076, 0.4628], ["In", 0.8163, 0.304, 0.4754], ["Ga", 0.5356, 0.5366, 0.4586], ["In", 0.7423, 0.7553, 0.4619], ["As", 0.1327, 0.3798, 0.4161], ["As", 0.3805, 0.1287, 0.4193], ["As", 0.0971, 0.8818, 0.4156], ["As", 0.3882, 0.638, 0.4174], ["As", 0.6342, 0.3765, 0.4237], ["As", 0.8905, 0.1341, 0.426], ["As", 0.6149, 0.8831, 0.415], ["As", 0.8798, 0.6361, 0.4139], ["Ga", 0.0083, 0.2521, 0.3735], ["In", 0.2483, 0.0026, 0.3714], ["Ga", 0.9983, 0.7529, 0.3681], ["In", 0.2585, 0.5063, 0.3699], ["Ga", 0.5034, 0.2513, 0.3729], ["In", 0.7573, 0.0124, 0.3729], ["Ga", 0.502, 0.7559, 0.3698], ["In", 0.7508, 0.499, 0.3701], ["As", 0.1151, 0.125, 0.3244], ["As", 0.385, 0.375, 0.3244], ["As", 0.1151, 0.625, 0.3244], ["As", 0.385, 0.875, 0.3244], ["As", 0.6151, 0.125, 0.3244], ["As", 0.885, 0.375, 0.3244], ["As", 0.6151, 0.625, 0.3244], ["As", 0.885, 0.875, 0.3244], ["Ga", 0.0, 0.0, 0.2781], ["In", 0.25, 0.25, 0.2781], ["Ga", 0.0, 0.5, 0.2781], ["In", 0.25, 0.75, 0.2781], ["Ga", 0.5, 0.0, 0.2781], ["In", 0.75, 0.25, 0.2781], ["Ga", 0.5, 0.5, 0.2781], ["In", 0.75, 0.75, 0.2781], ["As", 0.1151, 0.375, 0.2317], ["As", 0.385, 0.125, 0.2317], ["As", 0.1151, 0.875, 0.2317], ["As", 0.385, 0.625, 0.2317], ["As", 0.6151, 0.375, 0.2317], ["As", 0.885, 0.125, 0.2317], ["As", 0.6151, 0.875, 0.2317], ["As", 0.885, 0.625, 0.2317], ["Ga", 0.0, 0.25, 0.1854], ["In", 0.25, 0.0, 0.1854], ["Ga", 0.0, 0.75, 0.1854], ["In", 0.25, 0.5, 0.1854], ["Ga", 0.5, 0.25, 0.1854], ["In", 0.75, 0.0, 0.1854], ["Ga", 0.5, 0.75, 0.1854], ["In", 0.75, 0.5, 0.1854], ["As", 0.1151, 0.125, 0.139], ["As", 0.385, 0.375, 0.139], ["As", 0.1151, 0.625, 0.139], ["As", 0.385, 0.875, 0.139], ["As", 0.6151, 0.125, 0.139], ["As", 0.885, 0.375, 0.139], ["As", 0.6151, 0.625, 0.139], ["As", 0.885, 0.875, 0.139], ["Ga", 0.0038, 0.9944, 0.092], ["In", 0.2465, 0.2522, 0.0927], ["Ga", 0.0067, 0.4945, 0.0944], ["In", 0.2448, 0.7553, 0.0926], ["Ga", 0.501, 0.0001, 0.0948], ["In", 0.7436, 0.2553, 0.0935], ["Ga", 0.4977, 0.5042, 0.0926], ["In", 0.7542, 0.7475, 0.0917], ["As", 0.1252, 0.3843, 0.0438], ["As", 0.3728, 0.1108, 0.05], ["As", 0.115, 0.8702, 0.0401], ["As", 0.3878, 0.6409, 0.0468], ["As", 0.597, 0.3696, 0.046], ["As", 0.893, 0.1329, 0.0509], ["As", 0.6272, 0.8913, 0.0476], ["As", 0.8915, 0.6111, 0.0488], ["Ga", 0.9849, 0.2703, 0.0038], ["In", 0.2648, 0.9863, 0.9936], ["Ga", 0.0279, 0.7046, 0.0012], ["In", 0.265, 0.518, 0.9961], ["Ga", 0.4886, 0.2215, 0.0034], ["In", 0.7382, 0.0472, 0.0036], ["Ga", 0.4854, 0.7975, 0.0048], ["In", 0.7657, 0.4662, 0.0082], ["O", 0.9895, 0.0916, 0.7706], ["O", 0.3724, 0.2183, 0.522], ["Lu", 0.0679, 0.1259, 0.5547], ["O", 0.3461, 0.8285, 0.8825], ["O", 0.5824, 0.601, 0.8955], ["Lu", 0.232, 0.2448, 0.9244], ["Lu", 0.9607, 0.6457, 0.8119], ["Lu", 0.1892, 0.7894, 0.8672], ["O", 0.2579, 0.4315, 0.9373], ["O", 0.0376, 0.2285, 0.9501], ["O", 0.0384, 0.1274, 0.8591], ["Lu", 0.4017, 0.5051, 0.8996], ["Lu", 0.415, 0.9753, 0.7499], ["Lu", 0.3183, 0.949, 0.5533], ["Lu", 0.4354, 0.8383, 0.6403], ["O", 0.9449, 0.5345, 0.6347], ["O", 0.1492, 0.9169, 0.8141], ["Si", 0.3887, 0.1219, 0.8474], ["O", 0.4891, 0.2134, 0.8353], ["O", 0.8717, 0.7162, 0.5885], ["Lu", 0.556, 0.1897, 0.9136], ["O", 0.292, 0.5197, 0.6594], ["Si", 0.1718, 0.8257, 0.7766], ["O", 0.7566, 0.1983, 0.8971], ["O", 0.8472, 0.042, 0.9492], ["O", 0.895, 0.5548, 0.7605], ["Si", 0.9785, 0.6314, 0.5994], ["Lu", 0.9166, 0.6046, 0.6994], ["O", 0.2532, 0.602, 0.8758], ["O", 0.0838, 0.8342, 0.7376], ["Lu", 0.0578, 0.2453, 0.7311], ["O", 0.8315, 0.7816, 0.8911], ["O", 0.1038, 0.6136, 0.6958], ["O", 0.8234, 0.2739, 0.6178], ["Si", 0.5047, 0.3523, 0.8397], ["O", 0.0442, 0.563, 0.5623], ["Si", 0.7695, 0.0024, 0.6689], ["Lu", 0.7499, 0.2849, 0.6855], ["Lu", 0.4892, 0.8841, 0.9069], ["O", 0.395, 0.9966, 0.6812], ["O", 0.4052, 0.8987, 0.9719], ["Lu", 0.2617, 0.5452, 0.811], ["O", 0.4148, 0.4185, 0.5785], ["Lu", 0.0674, 0.3929, 0.5325], ["O", 0.7768, 0.9171, 0.6299], ["O", 0.4732, 0.9748, 0.5968], ["Si", 0.0159, 0.0452, 0.6509], ["Si", 0.5718, 0.6165, 0.9461], ["Lu", 0.7559, 0.8776, 0.8409], ["O", 0.9321, 0.7427, 0.9582], ["Si", 0.1995, 0.5098, 0.697], ["O", 0.3638, 0.6154, 0.5406], ["Lu", 0.2957, 0.2619, 0.5819], ["O", 0.2969, 0.8316, 0.7571], ["Lu", 0.999, 0.352, 0.6389], ["O", 0.4268, 0.6565, 0.8021], ["O", 0.0097, 0.9827, 0.5224], ["O", 0.2104, 0.1342, 0.7372], ["O", 0.8654, 0.7755, 0.7084], ["O", 0.5566, 0.1797, 0.5805], ["O", 0.2693, 0.5359, 0.7417], ["O", 0.3228, 0.7505, 0.679], ["Lu", 0.868, 0.9149, 0.5628], ["O", 0.0534, 0.8789, 0.9068], ["O", 0.7807, 0.0881, 0.5631], ["O", 0.841, 0.8746, 0.4932], ["O", 0.7507, 0.0215, 0.7959], ["O", 0.7373, 0.9627, 0.7193], ["O", 0.2307, 0.8255, 0.5143], ["O", 0.6546, 0.9967, 0.9032], ["Si", 0.0475, 0.3629, 0.8341], ["Lu", 0.1518, 0.7814, 0.6713], ["O", 0.4445, 0.059, 0.8877], ["Si", 0.6391, 0.5183, 0.6878], ["O", 0.5814, 0.8119, 0.8408], ["O", 0.4702, 0.9157, 0.512], ["O", 0.3513, 0.0487, 0.8072], ["Lu", 0.7831, 0.6029, 0.9018], ["O", 0.6143, 0.1522, 0.9768], ["Lu", 0.6835, 0.7681, 0.7211], ["O", 0.0258, 0.683, 0.8814], ["O", 0.1326, 0.3892, 0.6945], ["O", 0.0794, 0.4966, 0.826], ["O", 0.0933, 0.3498, 0.8832], ["O", 0.0666, 0.1715, 0.6619], ["O", 0.1051, 0.291, 0.7961], ["Lu", 0.4515, 0.5269, 0.6312], ["O", 0.5284, 0.6816, 0.6033], ["O", 0.6082, 0.3929, 0.8123], ["O", 0.1211, 0.614, 0.4845], ["O", 0.8564, 0.3369, 0.9797], ["O", 0.13, 0.6165, 0.9709], ["O", 0.5597, 0.0755, 0.7493], ["O", 0.1196, 0.9626, 0.6646], ["Lu", 0.5448, 0.2681, 0.5237], ["O", 0.5243, 0.3618, 0.8911], ["O", 0.934, 0.2533, 0.5486], ["O", 0.1225, 0.3135, 0.5911], ["O", 0.6863, 0.1106, 0.6625], ["Lu", 0.925, 0.918, 0.7475], ["O", 0.8835, 0.8152, 0.8], ["O", 0.6489, 0.6627, 0.7806], ["O", 0.6089, 0.6517, 0.4905], ["O", 0.9155, 0.3254, 0.6977], ["Si", 0.5412, 0.7344, 0.8013], ["O", 0.2514, 0.4219, 0.5235], ["Si", 0.9601, 0.7787, 0.9106], ["O", 0.6943, 0.5709, 0.9629], ["O", 0.0812, 0.7208, 0.6132], ["O", 0.8151, 0.5747, 0.8397], ["Lu", 0.5173, 0.7435, 0.5382], ["O", 0.5216, 0.8183, 0.7585], ["O", 0.1246, 0.2293, 0.5056], ["Lu", 0.7329, 0.4988, 0.7885], ["Lu", 0.39, 0.6756, 0.7329], ["Lu", 0.886, 0.146, 0.821], ["Lu", 0.1633, 0.1052, 0.8075], ["O", 0.2304, 0.0864, 0.5817], ["Lu", 0.1047, 0.5283, 0.909], ["Lu", 0.7018, 0.7482, 0.6188], ["O", 0.4072, 0.2365, 0.9536], ["Si", 0.7735, 0.0622, 0.9064], ["Si", 0.81, 0.2257, 0.5692], ["O", 0.9195, 0.4928, 0.9174], ["O", 0.3613, 0.216, 0.6427], ["Lu", 0.5067, 0.1142, 0.6393], ["O", 0.9792, 0.024, 0.6036], ["O", 0.1557, 0.7058, 0.8028], ["O", 0.9328, 0.4325, 0.4875], ["O", 0.7288, 0.2972, 0.5353], ["O", 0.6031, 0.4331, 0.6503], ["O", 0.7295, 0.6206, 0.6754], ["Lu", 0.1951, 0.6915, 0.5555], ["O", 0.5626, 0.7526, 0.9557], ["O", 0.4718, 0.4447, 0.5012], ["O", 0.759, 0.1881, 0.7435], ["O", 0.2735, 0.1872, 0.8616], ["O", 0.459, 0.5505, 0.9612], ["Si", 0.6928, 0.0725, 0.7532], ["O", 0.5992, 0.8234, 0.668], ["O", 0.6697, 0.8383, 0.5585], ["O", 0.1954, 0.0706, 0.9437], ["O", 0.3858, 0.4247, 0.8347], ["Si", 0.3717, 0.4786, 0.5347], ["Lu", 0.9084, 0.319, 0.9124], ["Lu", 0.0286, 0.0543, 0.9188], ["O", 0.856, 0.0135, 0.8696], ["Lu", 0.2474, 0.1038, 0.6739], ["O", 0.5243, 0.5897, 0.6994], ["O", 0.3023, 0.8089, 0.5931], ["O", 0.9039, 0.0322, 0.6818], ["Lu", 0.6081, 0.0172, 0.5519], ["O", 0.7004, 0.4399, 0.7224], ["O", 0.9123, 0.3274, 0.8373], ["O", 0.5908, 0.1102, 0.494]]}, "structure_after_r2scan": {"lattice_angstrom": [[11.782, 0.0, 0.0], [0.0, 11.782, 0.0], [0.0, 0.0, 31.776]], "sites_fractional": [["Ga", 0.9532, 0.956, 0.4681], ["In", 0.263, 0.2468, 0.4719], ["Ga", 0.0172, 0.5255, 0.4538], ["In", 0.2175, 0.7426, 0.4533], ["Ga", 0.5073, 0.0035, 0.4608], ["In", 0.8109, 0.2979, 0.4748], ["Ga", 0.5307, 0.5275, 0.4568], ["In", 0.7315, 0.7473, 0.464], ["As", 0.1303, 0.3745, 0.4174], ["As", 0.3828, 0.1272, 0.4179], ["As", 0.0929, 0.8823, 0.4138], ["As", 0.3864, 0.6353, 0.4163], ["As", 0.6349, 0.3735, 0.4215], ["As", 0.8895, 0.1308, 0.4257], ["As", 0.6144, 0.8773, 0.4141], ["As", 0.8785, 0.6364, 0.4157], ["Ga", 0.0068, 0.2514, 0.3736], ["In", 0.2478, 0.0018, 0.3713], ["Ga", 0.9956, 0.75, 0.368], ["In", 0.2545, 0.502, 0.3706], ["Ga", 0.5046, 0.2528, 0.3725], ["In", 0.7566, 0.0106, 0.3734], ["Ga", 0.5007, 0.7534, 0.3691], ["In", 0.7527, 0.5006, 0.3703], ["As", 0.1151, 0.125, 0.3244], ["As", 0.385, 0.375, 0.3244], ["As", 0.1151, 0.625, 0.3244], ["As", 0.385, 0.875, 0.3244], ["As", 0.6151, 0.125, 0.3244], ["As", 0.885, 0.375, 0.3244], ["As", 0.6151, 0.625, 0.3244], ["As", 0.885, 0.875, 0.3244], ["Ga", 0.0, 0.0, 0.2781], ["In", 0.25, 0.25, 0.2781], ["Ga", 0.0, 0.5, 0.2781], ["In", 0.25, 0.75, 0.2781], ["Ga", 0.5, 0.0, 0.2781], ["In", 0.75, 0.25, 0.2781], ["Ga", 0.5, 0.5, 0.2781], ["In", 0.75, 0.75, 0.2781], ["As", 0.1151, 0.375, 0.2317], ["As", 0.385, 0.125, 0.2317], ["As", 0.1151, 0.875, 0.2317], ["As", 0.385, 0.625, 0.2317], ["As", 0.6151, 0.375, 0.2317], ["As", 0.885, 0.125, 0.2317], ["As", 0.6151, 0.875, 0.2317], ["As", 0.885, 0.625, 0.2317], ["Ga", 0.0, 0.25, 0.1854], ["In", 0.25, 0.0, 0.1854], ["Ga", 0.0, 0.75, 0.1854], ["In", 0.25, 0.5, 0.1854], ["Ga", 0.5, 0.25, 0.1854], ["In", 0.75, 0.0, 0.1854], ["Ga", 0.5, 0.75, 0.1854], ["In", 0.75, 0.5, 0.1854], ["As", 0.1151, 0.125, 0.139], ["As", 0.385, 0.375, 0.139], ["As", 0.1151, 0.625, 0.139], ["As", 0.385, 0.875, 0.139], ["As", 0.6151, 0.125, 0.139], ["As", 0.885, 0.375, 0.139], ["As", 0.6151, 0.625, 0.139], ["As", 0.885, 0.875, 0.139], ["Ga", 0.0053, 0.991, 0.0916], ["In", 0.2476, 0.2505, 0.0924], ["Ga", 0.0082, 0.4922, 0.0936], ["In", 0.2462, 0.753, 0.0917], ["Ga", 0.5032, 0.997, 0.0943], ["In", 0.7453, 0.2526, 0.0932], ["Ga", 0.499, 0.5021, 0.0922], ["In", 0.756, 0.745, 0.0912], ["As", 0.1249, 0.3786, 0.0422], ["As", 0.3705, 0.1041, 0.0502], ["As", 0.1115, 0.8626, 0.0385], ["As", 0.3871, 0.6342, 0.046], ["As", 0.5945, 0.3632, 0.0458], ["As", 0.8917, 0.1262, 0.0504], ["As", 0.6268, 0.8857, 0.0465], ["As", 0.8892, 0.6048, 0.0475], ["Ga", 0.9838, 0.2608, 0.0028], ["In", 0.2657, 0.9774, 0.9933], ["Ga", 0.0275, 0.6918, 0.999], ["In", 0.2674, 0.5089, 0.9936], ["Ga", 0.4842, 0.2136, 0.0027], ["In", 0.7363, 0.0418, 0.0024], ["Ga", 0.485, 0.7879, 0.0044], ["In", 0.7652, 0.4556, 0.0075], ["O", 0.9826, 0.0702, 0.7696], ["O", 0.3673, 0.1898, 0.5232], ["Lu", 0.0631, 0.1107, 0.555], ["O", 0.3353, 0.8098, 0.8841], ["O", 0.5703, 0.584, 0.8944], ["Lu", 0.2262, 0.229, 0.9225], ["Lu", 0.9535, 0.623, 0.8094], ["Lu", 0.1824, 0.7681, 0.8645], ["O", 0.2516, 0.4155, 0.9356], ["O", 0.0353, 0.2147, 0.9493], ["O", 0.0287, 0.1045, 0.8585], ["Lu", 0.3949, 0.4869, 0.8967], ["Lu", 0.4017, 0.9578, 0.7467], ["Lu", 0.3186, 0.9471, 0.5485], ["Lu", 0.4324, 0.8249, 0.6365], ["O", 0.9466, 0.5195, 0.6313], ["O", 0.1439, 0.8949, 0.8109], ["Si", 0.3822, 0.1024, 0.8449], ["O", 0.4794, 0.1941, 0.8305], ["O", 0.8737, 0.7015, 0.586], ["Lu", 0.5497, 0.17, 0.9133], ["O", 0.2847, 0.4952, 0.6558], ["Si", 0.1622, 0.8036, 0.7733], ["O", 0.7517, 0.1796, 0.8957], ["O", 0.8459, 0.0276, 0.9477], ["O", 0.8848, 0.5364, 0.7575], ["Si", 0.9816, 0.617, 0.5963], ["Lu", 0.9091, 0.5861, 0.6966], ["O", 0.2453, 0.5818, 0.8724], ["O", 0.0704, 0.8118, 0.7355], ["Lu", 0.0511, 0.2225, 0.7295], ["O", 0.8241, 0.7612, 0.8894], ["O", 0.0984, 0.5924, 0.6934], ["O", 0.8203, 0.2586, 0.6162], ["Si", 0.4971, 0.3314, 0.8369], ["O", 0.0455, 0.5495, 0.5585], ["Si", 0.7637, 0.9819, 0.6665], ["Lu", 0.7452, 0.2647, 0.6839], ["Lu", 0.4821, 0.8666, 0.9061], ["O", 0.3879, 0.9779, 0.6778], ["O", 0.4059, 0.8897, 0.9715], ["Lu", 0.255, 0.5241, 0.8075], ["O", 0.4111, 0.4012, 0.5738], ["Lu", 0.0615, 0.3748, 0.5307], ["O", 0.7713, 0.8973, 0.6275], ["O", 0.4705, 0.9668, 0.5949], ["Si", 0.0097, 0.0245, 0.6497], ["Si", 0.5623, 0.5985, 0.9452], ["Lu", 0.7485, 0.8511, 0.8372], ["O", 0.9285, 0.7258, 0.9563], ["Si", 0.1939, 0.4878, 0.694], ["O", 0.356, 0.5966, 0.5346], ["Lu", 0.2911, 0.2461, 0.5821], ["O", 0.2837, 0.8102, 0.7504], ["Lu", 0.9944, 0.3346, 0.6378], ["O", 0.4148, 0.6398, 0.7982], ["O", 0.0054, 0.969, 0.5217], ["O", 0.2044, 0.1099, 0.7346], ["O", 0.8563, 0.7559, 0.7053], ["O", 0.557, 0.1684, 0.5804], ["O", 0.265, 0.5154, 0.7382], ["O", 0.3173, 0.7282, 0.6718], ["Lu", 0.8634, 0.8996, 0.5612], ["O", 0.0457, 0.8608, 0.9037], ["O", 0.7774, 0.075, 0.5612], ["O", 0.8341, 0.8687, 0.4918], ["O", 0.7426, 0.9962, 0.7927], ["O", 0.7273, 0.9409, 0.7161], ["O", 0.2226, 0.8258, 0.5109], ["O", 0.6439, 0.9842, 0.909], ["Si", 0.0415, 0.3415, 0.8318], ["Lu", 0.145, 0.7613, 0.6713], ["O", 0.4405, 0.0403, 0.8848], ["Si", 0.6319, 0.4968, 0.6841], ["O", 0.57, 0.794, 0.8378], ["O", 0.4685, 0.9109, 0.5087], ["O", 0.3428, 0.0263, 0.8055], ["Lu", 0.7751, 0.5827, 0.8998], ["O", 0.6122, 0.1484, 0.9773], ["Lu", 0.6748, 0.7469, 0.7174], ["O", 0.0185, 0.6635, 0.8792], ["O", 0.1258, 0.3679, 0.6927], ["O", 0.0713, 0.4749, 0.8223], ["O", 0.0878, 0.331, 0.8809], ["O", 0.0588, 0.1516, 0.6601], ["O", 0.1004, 0.268, 0.7944], ["Lu", 0.4454, 0.5096, 0.6276], ["O", 0.5282, 0.6578, 0.5997], ["O", 0.6014, 0.3734, 0.8101], ["O", 0.1217, 0.6156, 0.483], ["O", 0.8544, 0.3254, 0.9789], ["O", 0.1292, 0.6042, 0.9683], ["O", 0.5499, 0.0532, 0.7469], ["O", 0.1135, 0.9417, 0.6626], ["Lu", 0.5388, 0.2564, 0.5243], ["O", 0.5162, 0.3401, 0.8882], ["O", 0.929, 0.2392, 0.5465], ["O", 0.1174, 0.2972, 0.5897], ["O", 0.6831, 0.0917, 0.66], ["Lu", 0.9146, 0.8984, 0.7459], ["O", 0.8759, 0.7913, 0.7974], ["O", 0.6382, 0.6461, 0.7778], ["O", 0.5984, 0.6414, 0.4899], ["O", 0.9095, 0.3067, 0.6966], ["Si", 0.5292, 0.7179, 0.7977], ["O", 0.246, 0.4008, 0.5193], ["Si", 0.9533, 0.7598, 0.9084], ["O", 0.685, 0.5501, 0.9608], ["O", 0.086, 0.7058, 0.61], ["O", 0.8042, 0.5572, 0.8372], ["Lu", 0.4993, 0.733, 0.5381], ["O", 0.5102, 0.8001, 0.7546], ["O", 0.1202, 0.2092, 0.5043], ["Lu", 0.7218, 0.4827, 0.7854], ["Lu", 0.3825, 0.656, 0.7276], ["Lu", 0.8773, 0.1234, 0.82], ["Lu", 0.1559, 0.0833, 0.8061], ["O", 0.2239, 0.0706, 0.585], ["Lu", 0.0989, 0.5098, 0.9074], ["Lu", 0.6982, 0.7272, 0.6145], ["O", 0.4012, 0.2185, 0.9527], ["Si", 0.7661, 0.0432, 0.9058], ["Si", 0.8049, 0.2122, 0.5675], ["O", 0.9123, 0.4735, 0.9144], ["O", 0.3575, 0.2038, 0.6423], ["Lu", 0.5034, 0.1022, 0.638], ["O", 0.9722, 0.0061, 0.6023], ["O", 0.1482, 0.6838, 0.7994], ["O", 0.9289, 0.4262, 0.4868], ["O", 0.7237, 0.2866, 0.5343], ["O", 0.5953, 0.4127, 0.6463], ["O", 0.7245, 0.5971, 0.6721], ["Lu", 0.193, 0.6812, 0.5491], ["O", 0.5556, 0.7344, 0.9552], ["O", 0.4631, 0.4252, 0.4959], ["O", 0.7499, 0.1649, 0.7411], ["O", 0.2667, 0.1665, 0.8597], ["O", 0.4484, 0.5327, 0.9598], ["Si", 0.6832, 0.0493, 0.7505], ["O", 0.5933, 0.8005, 0.6638], ["O", 0.6633, 0.8231, 0.556], ["O", 0.1924, 0.0548, 0.9426], ["O", 0.3795, 0.4057, 0.8319], ["Si", 0.3654, 0.4605, 0.53], ["Lu", 0.9032, 0.299, 0.911], ["Lu", 0.0252, 0.0354, 0.9189], ["O", 0.8387, 0.99, 0.8673], ["Lu", 0.2415, 0.0862, 0.67], ["O", 0.518, 0.5698, 0.6957], ["O", 0.3333, 0.7887, 0.5798], ["O", 0.8979, 0.0096, 0.6805], ["Lu", 0.6059, 0.0045, 0.5501], ["O", 0.689, 0.4183, 0.7198], ["O", 0.9069, 0.305, 0.8354], ["O", 0.591, 0.1039, 0.4928]]}, "definitions": "The barrier for holes is the channel's valence edge less the insulator's, and that for electrons is the insulator's conduction edge less the channel's. By our own rule, the glass's valence edge passes over one filled level for every 20 anions, which in oxides usually puts it 0.2 to 0.7 eV under the highest, and with nitrogen can put it further. Its conduction edge passes over up to as many empty levels that are spread over fewer than ten atoms.", "run_times": ["r²SCAN and HSE06 on the channel's crystal in our DFT code (8 atoms): 279 s on 16 vCPUs (AMD EPYC).", "melt, quench and vibrations of the glass with PET-MAD, 6 runs (106 atoms): 915 to 2,769 s each on 4 vCPUs (AMD EPYC, Intel Xeon).", "r²SCAN relaxation of the glass in our DFT code, 6 runs (106 atoms): 252 to 762 s each on 16 vCPUs (AMD EPYC, Intel Xeon).", "levels of the glass in our DFT code, once with HSE06 and twice with dielectric-dependent PBE0, 6 runs (106 atoms): 599 to 794 s each on 16 vCPUs (Intel Xeon).", "melt and quench of the insulator on the channel with PET-MAD, 10 runs (243 atoms): 1,129 to 1,795 s each on 16 vCPUs (AMD EPYC).", "r²SCAN relaxation of the stack in our DFT code, 10 runs (243 atoms): 319 to 758 s each on 16 vCPUs (AMD EPYC, Intel Xeon)."]}